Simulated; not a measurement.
{"series": "Binding of C₃H₄N₂, to give Co(II) with n × pyrazole, at a net charge of +2", "what_changes": "the number of ligands, n", "about": "These values are gathered from the members' own records, and the series may have further members that aren't given here. A pair of members is compared in the methods that have both. The methods disagree on it if two put it in opposite orders, each by more than any stated margin, and it's otherwise too close to tell if one is within that margin. Signs are counted likewise. A percentage is null where the mean size is within the margin. Agreement between methods doesn't show that they're right.", "quantities": [{"quantity": "log₁₀ K of binding, with 12 outer waters", "methods_and_checks": ["Single points in def2-TZVPD and SMD water, with any CCSD(T) in a local approximation (DLPNO) and near its basis limit, on B3LYP-D4's structures and vibrations of the lowest forms that a learned potential proposed, at 25 °C. Any CCSD(T) has ωB97M-V's outer waters. All methods share their arrangements, which scatter by about 6 kJ/mol a solute, so small differences between members may be chance. Against 553 binding constants that were measured, or follow from measured constants, ωB97M-V's values with 12 outer waters were 2.5 powers of ten off on average (50% of their mean size), with a mean error of +1.8. The other methods' average misses were: PBE0-D3(BJ) 3.3, r²SCAN-D4 2.9, CCSD(T) 2.5 (on 131). Between like-charged cases that differ only in the ion or the ligand, the 2741 changes were off by 67% of their measured mean size, and 92% of the 1754 of a power of ten or more had the right sign. Within one oxidation state, the 2708 changes were off by 67% of their measured mean size, and 92% of the 1736 of a power of ten or more had the right sign. The check of ωB97M-V, whose marks were 2 powers of ten, 50% and 85%, was missed."], "members": [{"member": "n = 1", "note": "[Co(H₂O)₆]²⁺ + C₃H₄N₂ ⇌ [Co(C₃H₄N₂)(H₂O)₅]²⁺ + H₂O.", "ωB97M-V": 3.6, "PBE0-D3(BJ)": 3.8, "r²SCAN-D4": 3.2}, {"member": "n = 2", "note": "[Co(C₃H₄N₂)(H₂O)₅]²⁺ + C₃H₄N₂ ⇌ [Co(C₃H₄N₂)₂(H₂O)₄]²⁺ + H₂O.", "ωB97M-V": 4.3, "PBE0-D3(BJ)": 3.9, "r²SCAN-D4": 4.3}], "agreement": {"margin": 0.5, "all methods": {"on_each_member's_sign": {"agree": 2, "disagree": 0}, "on_each_pair's_order": {"agree": 0, "disagree": 0, "too_close_to_tell": 1}}, "PBE0-D3(BJ) against ωB97M-V": {"on_each_member's_sign": {"agree": 2, "disagree": 0}, "on_each_pair's_order": {"agree": 0, "disagree": 0, "too_close_to_tell": 1}, "mean_difference": -0.1, "mean_absolute_difference_as_percent_of_the_mean_size": 7.6, "mean_absolute_difference_in_changes_between_members_as_percent_of_their_mean_size": 85.7}, "r²SCAN-D4 against ωB97M-V": {"on_each_member's_sign": {"agree": 2, "disagree": 0}, "on_each_pair's_order": {"agree": 1, "disagree": 0}, "mean_difference": -0.2, "mean_absolute_difference_as_percent_of_the_mean_size": 5.1, "mean_absolute_difference_in_changes_between_members_as_percent_of_their_mean_size": 57.1}}}, {"quantity": "log₁₀ K of binding, with no outer waters", "methods_and_checks": ["Single points in def2-TZVPD and SMD water, with any CCSD(T) in a local approximation (DLPNO) and near its basis limit, on B3LYP-D4's structures and vibrations of the lowest forms that a learned potential proposed, at 25 °C. Each species' form was chosen by ωB97M-V, allowing for outer waters, and so needn't be its lowest without them, or in another method. Against 553 binding constants that were measured, or follow from measured constants, ωB97M-V's values with no outer waters were 9.3 powers of ten off on average (185% of their mean size), with a mean error of +9.3. The other methods' average misses were: PBE0-D3(BJ) 10.0, r²SCAN-D4 10.1, LC-ωPBE-D3(BJ) 10.4, CCSD(T) 9.1 (on 188). Between like-charged cases that differ only in the ion or the ligand, the 2741 changes were off by 121% of their measured mean size, and 93% of the 1754 of a power of ten or more had the right sign. Within one oxidation state, the 2708 changes were off by 120% of their measured mean size, and 93% of the 1736 of a power of ten or more had the right sign. The check of ωB97M-V, whose marks were 2 powers of ten, 50% and 85%, was missed."], "members": [{"member": "n = 1", "note": "[Co(H₂O)₆]²⁺ + C₃H₄N₂ ⇌ [Co(C₃H₄N₂)(H₂O)₅]²⁺ + H₂O.", "ωB97M-V": 2.5, "PBE0-D3(BJ)": 3.1, "r²SCAN-D4": 2.8, "LC-ωPBE-D3(BJ)": 3.6}, {"member": "n = 2", "note": "[Co(C₃H₄N₂)(H₂O)₅]²⁺ + C₃H₄N₂ ⇌ [Co(C₃H₄N₂)₂(H₂O)₄]²⁺ + H₂O.", "ωB97M-V": 1.5, "PBE0-D3(BJ)": 2.0, "r²SCAN-D4": 1.7, "LC-ωPBE-D3(BJ)": 2.5}], "agreement": {"margin": 0.5, "all methods": {"on_each_member's_sign": {"agree": 2, "disagree": 0}, "on_each_pair's_order": {"agree": 1, "disagree": 0}}, "PBE0-D3(BJ) against ωB97M-V": {"on_each_member's_sign": {"agree": 2, "disagree": 0}, "on_each_pair's_order": {"agree": 1, "disagree": 0}, "mean_difference": 0.55, "mean_absolute_difference_as_percent_of_the_mean_size": 27.5, "mean_absolute_difference_in_changes_between_members_as_percent_of_their_mean_size": 10.0}, "r²SCAN-D4 against ωB97M-V": {"on_each_member's_sign": {"agree": 2, "disagree": 0}, "on_each_pair's_order": {"agree": 1, "disagree": 0}, "mean_difference": 0.25, "mean_absolute_difference_as_percent_of_the_mean_size": 12.5, "mean_absolute_difference_in_changes_between_members_as_percent_of_their_mean_size": 10.0}, "LC-ωPBE-D3(BJ) against ωB97M-V": {"on_each_member's_sign": {"agree": 2, "disagree": 0}, "on_each_pair's_order": {"agree": 1, "disagree": 0}, "mean_difference": 1.05, "mean_absolute_difference_as_percent_of_the_mean_size": 52.5, "mean_absolute_difference_in_changes_between_members_as_percent_of_their_mean_size": 10.0}}}, {"quantity": "the product's shortest bond from the centre to that ligand, in Å", "methods_and_checks": ["B3LYP-D4 in C-PCM water, with no outer waters. Each species' form was chosen by ωB97M-V, allowing for outer waters, and so needn't be its lowest without them, or in another method."], "members": [{"member": "n = 1", "note": "In [Co(C₃H₄N₂)(H₂O)₅]²⁺.", "B3LYP-D4": 2.073}, {"member": "n = 2", "note": "In [Co(C₃H₄N₂)₂(H₂O)₄]²⁺.", "B3LYP-D4": 2.079}]}]}